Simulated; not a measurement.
{"formula": "CuH", "space_group": "P6_3mc", "property": "relaxed structure and ground state", "method": {"name": "r²SCANh", "program": "dft", "in_general": "The crystal is relaxed with density functional theory in a plane-wave PAW code, using r²SCANh, a hybrid of r²SCAN with a tenth of exact exchange, with spin. DFT starts from a learned potential's guess (PET-MAD or PET-OMat) where that lies near the starting structure, and from the starting structure too where the guess goes far. A few collinear magnetic orders are tried wherever a moment survives, and the relaxation keeps the starting symmetry unless such an order lowers it. All this is at 0 K, for perfectly ordered crystals, without zero-point energy, spin–orbit coupling, a Hubbard U or long-range dispersion forces. Here r²SCAN relaxes each crystal first and searches its magnetic orders. r²SCANh then relaxes it again on a coarser k-mesh, and its energy is corrected to the usual mesh by the change that r²SCAN shows between the two. That leaves an error of about 2 meV per atom in an insulator, and up to 20 in a metal. Where both functionals give a crystal no moments and a gap of over 0.15 eV, and r²SCAN shows that the coarser mesh displaces its structure, that is corrected in the same way."}, "values": {"volume_Å3_per_atom": 7.91, "density_g_per_cm3": 6.77, "formation_energy_eV_per_atom": 0.077, "band_gap_eV": 1.37, "least_direct_gap_eV": 2.31, "magnetic_order": "none"}, "structure": {"cell": {"a": 2.837, "c": 4.542}, "sites": [["Cu", "2b", "1/3", "2/3", 0], ["H", "2b", "1/3", "2/3", 0.3807]], "relaxed_in": "r²SCANh", "starting_structure": "a measured one from the Crystallography Open Database", "before_relaxation": {"space_group": "P6_3mc", "cell": {"a": 2.893, "c": 4.614}, "sites": [["Cu", "2b", "1/3", "2/3", 0], ["H", "2b", "1/3", "2/3", 0.385]]}}, "measured": ["Measured at an unlisted temperature: a = 2.893 Å and c = 4.614 Å (Wyckoff, Crystal Structures, volume 1, 1963; COD 9008866). The relaxed volume is 5.3% smaller. In the measured cell, the relaxed fractional coordinates put every atom within 0.01 Å of its measured place."], "notes_on_the_results": {"notes": ["Relaxed CuH: space group P6_3mc, 4 atoms in the primitive cell, 7.91 Å³ per atom, 6.77 g/cm³", "Neighbours: Cu has 4 H at 1.73 Å and 12 Cu (6 at 2.80 and 6 at 2.84 Å) [CuH₄ tetrahedron]. H has 4 Cu at 1.73 Å.", "Formation energy: 0.077 eV per atom, from fcc Cu (space group Fm-3m) and H₂ molecules.", "Magnetism: no moments. No lower state with moments came from a search in r²SCAN, or from a start with high spins in r²SCANh.", "r²SCAN had relaxed the crystal to 7.87 Å³ per atom.", "Band gap (r²SCANh): 1.37 eV, indirect, from a point near k = (0.24, 0.24, 0) to Γ. The least direct gap is 2.31 eV, at a point near k = (0.33, 0.32, 0). On this structure r²SCAN's gap is 0.75 eV, and its least direct gap is 1.69 eV. Here k is in the reciprocal axes of the conventional cell."]}, "run_times": {"this_calculation": ["r²SCAN single point, 5 runs (4 atoms): from 2 s (320 k-points) to 3 s (1,568 k-points) on 4 vCPUs (AMD EPYC), summing to 14 s.", "r²SCAN relaxation (4 atoms, 726 k-points, 7 steps): 4 s on 4 vCPUs (AMD EPYC).", "r²SCANh single point, 3 runs (4 atoms): from 6 s (320 k-points) to 6 s (600 k-points) on 16 vCPUs (AMD EPYC), summing to 18 s.", "r²SCANh single point, 2 runs (4 atoms, 320 k-points): 6 s and 11 s (spin-polarised) on 16 vCPUs (AMD EPYC).", "PBEsol+U single point (4 atoms, 100 k-points, spin-polarised): 2 s on 4 vCPUs (AMD EPYC).", "r²SCANh relaxation (4 atoms, 320 k-points, 5 steps): 10 s on 16 vCPUs (AMD EPYC).", "r²SCAN single point with band energies, 5 runs (4 atoms, 847 k-points): from 3 s (bands at 301 k-points) to 3 s (bands at 14 k-points) on 4 vCPUs (AMD EPYC), summing to 15 s.", "r²SCANh single point with band energies (4 atoms, 600 k-points, bands at 3 k-points): 8 s on 16 vCPUs (AMD EPYC).", "Together these used 16 vCPU-minutes."]}}